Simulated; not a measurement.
{"formula": "Ba5In2Sb6", "space_group": "Pbam", "property": "band gap under pressure", "method": {"name": "r²SCAN+rVV10, from cells of slightly less and more volume with the shape and atoms relaxed, at 0 K", "program": "dft", "known_error": "In our tests of r²SCAN on nine mostly stiff crystals without moments, the gap's dE/d ln V was on average 1.0 eV from the measured one and its dE/dP 7 meV per GPa, though a soft crystal's error per GPa can be many times that."}, "notes": ["The slopes leave out spin–orbit coupling, which can change them."], "caution": "Some of these results are doubtful; see the notes after them.", "structure": {"cell": {"a": 13.413, "b": 15.351, "c": 4.8}, "sites": [["Ba", "2a", 0, 0, 0], ["Ba", "4g", 0.0872, 0.2517, 0], ["Ba", "4g", 0.1724, 0.5168, 0], ["In", "4h", 0.1733, 0.7108, 0.5], ["Sb", "4g", 0.1631, 0.8169, 0], ["Sb", "4h", 0.0141, 0.4075, 0.5], ["Sb", "4h", 0.1574, 0.0965, 0.5]], "relaxed_in": "r²SCAN+rVV10", "starting_structure": "a calculated one from the Materials Project"}, "values": {"gap_slope_with_pressure_meV_per_GPa": -1.8, "gap_slope_with_log_volume_eV": 0.06, "least_direct_gap_slope_with_log_volume_eV": 0.08, "hydrostatic_bulk_modulus_GPa": 34.0}, "ground_state": {"method": "r²SCAN+rVV10", "program": "dft", "energy_above_hull_meV_per_atom": 0, "band_gap_eV": 0.2, "band_gap_with_spin_orbit_eV": 0.14, "magnetic_order": "none"}, "notes_on_the_results": {"notes": ["With 1% less and more volume (steps of 0.01 in ln V), and the shape and atoms relaxed, the pressure changes by +0.35 and −0.33 GPa, which is a bulk modulus of 34.0 GPa. Each 1% of volume changes a by 0.33%, b by 0.38% and c by 0.29%.", "The r²SCAN+rVV10 gap changes by −1 meV when squeezed and by 0 meV when stretched, so dE/d ln V is 0.06 eV and dE/dP is −1.8 meV per GPa.", "The least direct gap changes by −1 meV when squeezed and by 0 meV when stretched, so its dE/d ln V is 0.08 eV and its dE/dP is −2.4 meV per GPa.", "A slope of under 1 eV in the volume is within the method's error, so even its sign is unsure.", "The remaining notes are on the crystal's structure and ground state.", "The ground state's band edges weren't searched for again with spin–orbit coupling, so its gap with that may be too wide.", "In r²SCAN+rVV10, a gap as narrow as this crystal's is often half the real one, or less."]}, "run_times": {"this_property": ["r²SCAN+rVV10 relaxation in a fixed cell, 6 runs (26 atoms, 48 k-points): from 20 s (1 step) to 1.8 min (5 steps) on 16 vCPUs (Intel Xeon), summing to 7.4 min.", "r²SCAN+rVV10 single point with band energies, 3 runs (26 atoms, 24 k-points, bands at 65 k-points): 54 to 80 s each on 16 vCPUs (Intel Xeon), summing to 3.2 min.", "Together these used 2.8 vCPU-hours."]}}